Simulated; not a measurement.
{"formula": "SrAuAs2", "space_group": "Cmcm", "property": "optical response and colour of a metal", "method": {"name": "r²SCAN", "program": "dft", "known_error": "In our tests on 21 metals, its reflectance near 633 nm missed the measured one by 4 percentage points in the median, but by 19 to 28 in copper, TiN and AuAl₂, and in an earlier test by 38 in VN."}, "notes": ["The spectrum is that of independent particles, without local fields or spin–orbit coupling. The free electrons' damping isn't calculated, but taken as 0.1 eV. The transitions between bands are smeared by 0.1 eV, and their lifetimes, which would smooth peaks and dips, are left out.", "A reflectance is a flat surface's at normal incidence, and the colour is that of its mirror reflection in daylight. They and ε are means over polarisations. The film is free-standing and has that mean ε, and the sunlight is AM1.5G. The sphere is far smaller than the wavelength, and a value for a range is a mean over photon energy. The dip is the lowest clear local minimum from 390 to 750 nm, and its place is only rough.", "r²SCAN puts the filled d bands of Au too high, so any transitions from them begin too low, in a true metal by some tenths of an eV.", "The lowest plasmon is taken as the first energy at which ε₁ rises through zero with an ε₂ under 2, or under 5 if that zero is sharp. The strongest peak of energy loss can lie far higher. Over 8 eV ε₁ often grazes zero, so the plasmon can be many eV wide, and another zero could have counted. Its energy hasn't been tested against measurement."], "values": {"unscreened_plasma_energy_of_free_electrons_eV": 5.35, "least_unscreened_plasma_energy_over_polarisations_eV": 2.01, "polarisation_of_plasmon_and_onset": "along c", "lowest_plasmon_eV": 12.36, "interband_onset_eV": null, "reflectance_percent": {"450 nm": 36, "550 nm": 41, "633 nm": 50, "650 nm": 52}, "permittivity_at_633_nm": {"ε1": 0.51, "ε2": 7.3}, "dip_in_reflectance": {"wavelength_nm": 500, "reflectance_percent": 35}, "interband_ε2": {"0.5 eV": 21, "0.75 eV": 11, "1 eV": 8.9, "1.25 eV": 7.0, "1.5 eV": 5.3, "2 eV": 6.9, "3 eV": 8.3, "5 eV": 8.5}, "colour_CIELAB": {"L*": 71, "a*": 8, "b*": 7, "C*": 11}, "sunlight_absorbed_by_an_opaque_piece_percent": 46, "daylight_through_a_10_nm_film_percent": 50, "width_of_hyperbolic_range_eV": 1.2, "absorption_of_a_small_sphere_in_water_um2_per_um3": {"400 to 700 nm": 21, "700 to 1350 nm": 7.4}, "mean_interband_ε2_from_800_to_2500_nm": 9.4}, "structure": {"cell": {"a": 4.515, "b": 17.159, "c": 4.877}, "sites": [["Sr", "4c", 0, 0.1059, 0.25], ["Au", "4c", 0, 0.3241, 0.25], ["As", "4c", 0, 0.4733, 0.25], ["As", "4c", 0, 0.7459, 0.25]], "relaxed_in": "r²SCAN", "starting_structure": "a calculated one from the Alexandria database"}, "ground_state": {"method": "r²SCAN", "program": "dft", "energy_above_hull_meV_per_atom": 122, "magnetic_order": "none"}, "notes_on_the_results": {"notes": ["The free electrons' plasma energy is 5.35 eV (4.9 along a, 2.0 along b and 7.6 along c). The plasmon is given for light polarised along c, where the crystal conducts best. With the transitions between bands, the lowest plasmon lies at 12.36 eV, where that polarisation's ε₁ rises through zero and ε₂, with the free electrons' part, is 0.84.", "Up to 8 eV, the mean ε₂ of the transitions between bands has a local peak of 9.5 at 3.9 eV. For light polarised along c, the ε₂ of the transitions between bands is already over 1 at 0.3 eV, the lowest energy that is looked at, so no onset is given. A clear window, in which it stays under 1 just above the plasmon, is looked for only where the plasmon lies under 5 eV.", "At 633 nm, by axis, ε is −0.69 + 5.2i along a, 13 + 11i along b and −11 + 6.0i along c. Depending on the polarisation, it reflects 35% along a, 40% along b and 77% along c, a contrast of 42 points.", "Between 0.5 and 5 eV, a small sphere of it in water absorbs with its most prominent peak at 2.29 eV, where its cross-section for each volume is 25 μm² per μm³ and ε is −4.5 + 5.4i for the polarisation that absorbs most. By 5 eV that cross-section has risen further, to 57. The sphere's plasmon needs ε₁ near −3.5 and a small ε₂.", "From 0.95 eV to 2.15 eV the crystal is hyperbolic: ε₁ is negative for one polarisation and positive for another, and in both larger in size than ε₂. The loss matters least at 1.60 eV, where ε is −3.5 + 5.4i along a, 13 + 5.7i along b and −20 + 6.9i along c. Its lower end is set by the positive ε₁, and just beyond it ε is 6.7 + 6.9i along b. Its upper end is set by the positive ε₁, and just beyond it ε is 11 + 12i along b."]}, "run_times": {"this_property": ["r²SCAN single point with independent-particle optics (8 atoms, 336 k-points, 168-point k-mesh for the optics, 125 bands, k·p interpolation between the k-points): 2.4 min on 4 vCPUs (Intel Xeon)."]}}